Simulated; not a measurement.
{"formula": "TeF4", "space_group": "P2_12_12_1", "property": "Pockels effect", "method": {"name": "r²SCAN perturbation theory for χ⁽²⁾, the Raman tensors and the Born charges, and r²SCAN+rVV10 finite displacements for the vibrations at Γ, in a clamped cell at 0 K and at low optical frequency", "program": "The DFT code, with our own scripts for combining those by Veithen, Gonze and Ghosez's formula", "known_error": "In our tests on ten bulk crystals with gaps over 1.5 eV in r²SCAN, a main entry was typically 16% from the measured one and 0.6 to 1.3 times it, but three or four times off against films of AlN and GaN, and other entries were rougher."}, "notes": ["r is in Voigt's notation, with x, y and z along a, b and c. Symmetry gives the entries that aren't listed, and all change sign in the inverted crystal.", "Each largest value is over all polarisations of the light and directions of the field. The field's sense, which isn't given, is the one that makes r positive, and its parts' signs follow that.", "A field E changes the refractive index n by −n³rE/2.", "The values leave out spin–orbit coupling.", "The remaining notes are on the crystal's structure and ground state.", "The gap of a halide in r²SCAN+rVV10 is typically 25 to 35% too narrow, by our tests.", "With spin–orbit coupling a gap in r²SCAN+rVV10 is usually too narrow, so it needn't be nearer the real one than the gap without."], "caution": "Some of these results are doubtful; see the notes after them.", "structure": {"cell": {"a": 4.894, "b": 6.444, "c": 8.974}, "sites": [["Te", "4a", 0.1484, -0.0064, 0.3707], ["F", "4a", 0.1214, 0.678, 0.252], ["F", "4a", 0.0099, 0.1161, 0.9391], ["F", "4a", 0.1641, 0.974, 0.6913], ["F", "4a", 0.2113, 0.745, 0.926]], "relaxed_in": "r²SCAN+rVV10", "starting_structure": "a measured one from the Crystallography Open Database"}, "values": {"largest_r_pm_per_V": 0.98, "largest_n3r_pm_per_V": 4.33, "largest_n3r_over_the_permittivity_along_the_field_pm_per_V": 0.61, "of_the_largest_r": {"light_polarised": "at θ = 68° from z and φ = 44° from x", "field": "at θ = 32° from z and φ = 54° from x", "electrons_part_pm_per_V": 0.43, "ions_part_pm_per_V": 0.55, "clamped_permittivity_along_the_field": 9.64, "vibrations_that_give_most": [{"frequency_cm-1": 79, "part_pm_per_V": -0.51, "kinetic_energy": "64% on F and 36% on Te"}]}, "of_the_largest_n3r_over_the_permittivity": {"light_polarised": "at θ = 56° from z and φ = 60° from x", "field": "at θ = 63° from z and φ = 5° from x", "refractive_index": 1.663, "r_pm_per_V": 0.75, "electrons_part_pm_per_V": 0.38, "ions_part_pm_per_V": 0.37, "clamped_permittivity_along_the_field": 5.67, "vibrations_that_give_most": [{"frequency_cm-1": 259, "part_pm_per_V": 0.41, "kinetic_energy": "89% on F and 11% on Te"}, {"frequency_cm-1": 402, "part_pm_per_V": 0.28, "kinetic_energy": "95% on F"}]}, "r_pm_per_V": {"r63": 0.97, "r52": 0.83, "r41": 0.64}, "electrons_parts_pm_per_V": {"r63": 0.39, "r52": 0.42, "r41": 0.36}, "ions_parts_pm_per_V": {"r63": 0.58, "r52": 0.41, "r41": 0.28}, "refractive_indices_for_light_polarised": {"along a": 1.58, "along b": 1.706, "along c": 1.642}}, "ground_state": {"method": "r²SCAN+rVV10", "program": "dft", "energy_above_hull_meV_per_atom": 0, "magnetic_order": "none"}, "notes_on_the_results": {"notes": ["The electrons' response keeps r²SCAN's own gap, which is about 5.0 eV on its k-mesh, though a mesh can miss the band edges. The cell is clamped, as above its acoustic resonances, so the part that a piezoelectric strain adds is left out.", "An error of 0.06 eV/Å² in the force constants could change the largest r by up to about 0.17 pm/V.", "The product n³r is largest for about the same light and field as r.", "An error of 0.06 eV/Å² in the force constants could change the r in the largest n³r over the permittivity by up to about 0.08 pm/V.", "The remaining notes are on the crystal's structure and ground state.", "Its volume ends 12% smaller and its cell's a ends 9% shorter than in the measured structure from which it began. The calculation leaves out thermal and zero-point expansion."]}, "run_times": {"this_property": ["r²SCAN DFPT Raman tensors and χ⁽²⁾ with their ground state (20 atoms, 24 k-points, further k-points of its own for the field's response): 5 s on one H100 GPU.", "r²SCAN+rVV10 finite-difference Γ-point phonons with their ground state (20 atoms, 36 k-points): 4.7 min on 4 vCPUs (AMD EPYC).", "r²SCAN DFPT permittivity and Born charges with their ground state (20 atoms, 36 k-points, further k-points of its own for the field's response): 47 s on 4 vCPUs (Intel Xeon 6975P-C).", "Together these used 22 vCPU-minutes and 5 s of an H100."]}}